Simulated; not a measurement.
{"formula": "K3NpCl6", "space_group": "P2_1/c", "property": "refractive index and optical absorption", "method": {"name": "r²SCAN+rVV10 by independent particles, moved to HSE06's gap, without excitons, local fields, phonons or spin–orbit coupling", "program": "dft", "known_error": "We have no test on magnets, and in our tests on 54 other crystals with direct gaps over 1.2 eV, it missed the refractive index measured below the gap by 3% on average."}, "notes": ["Spin–orbit coupling, which is left out, splits a partly filled f shell, and may change the gap and this spectrum markedly.", "The onsets share the error of HSE06's gap. We have no test on such magnets, and in our tests on four magnetic dioxides of actinides HSE06 missed the measured gap by 0.3 eV on average.", "Coordinates of k are in the reciprocal axes of the conventional cell.", "The remaining notes are on the crystal's structure and ground state.", "A partly filled 5f shell has several states in r²SCAN, and a calculation can end in one that is up to 0.1 eV per atom above the lowest, with another gap and another ranking of the magnetic orders.", "The ground state's moments on neptunium are the spins alone, without the orbital moments that spin–orbit coupling brings. The real moments on neptunium, and their order, may be quite different, or they may vanish.", "r²SCAN puts the filled 5f levels of neptunium too high and the empty ones too low, so the real gap may be much wider than r²SCAN's, as it was by 1.5 to 2 eV in our tests of three dioxides.", "With spin–orbit coupling a gap in r²SCAN+rVV10 is usually too narrow, so it needn't be nearer the real one than the gap without.", "r²SCAN+rVV10 can choose the wrong magnetic order, or give one to a crystal that really has none."], "caution": "Some of these results are doubtful; see the notes after them.", "values": {"refractive_index_at_long_wavelengths": 1.6, "electronic_permittivity": 2.57, "refractive_index_at_589_nm": 1.62, "refractive_index_at_589_nm_by_polarisation": {"at 28° from c": 1.61, "at 61° from a": 1.62, "along b": 1.63}, "birefringence_at_long_wavelengths": 0.017, "birefringence_at_589_nm": 0.02, "abbe_number": 45, "onset_of_direct_absorption_at_1_per_μm_eV": 5.03, "onset_above_band_gap_eV": 1.22, "onset_of_direct_absorption_at_10_per_μm_eV": 5.09, "direct_absorption_at_589_nm_per_μm": 0, "efficiency_of_an_ideal_solar_cell_0.5_μm_thick_by_direct_absorption_percent": 0.0}, "structure": {"cell": {"a": 7.306, "b": 8.022, "c": 12.661, "beta": 123.2}, "sites": [["K", "2a", 0, 0, 0], ["K", "4e", 0.212, 0.0856, 0.7468], ["Np", "2d", 0.5, 0, 0.5], ["Cl", "4e", 0.1331, 0.1776, 0.4355], ["Cl", "4e", 0.261, 0.7097, 0.4244], ["Cl", "4e", 0.4062, 0.0642, 0.2627]], "relaxed_in": "r²SCAN+rVV10", "starting_structure": "a calculated one from the Alexandria database"}, "ground_state": {"method": "r²SCAN+rVV10", "program": "dft", "energy_above_hull_meV_per_atom": 44, "magnetic_order": "ferromagnetic", "kind_of_order_is_decided_in_this_method": false}, "notes_on_the_results": {"notes": ["Every transition is moved up by 1.91 eV, which makes the least direct gap 3.82 eV, as in HSE06. That is also its band gap.", "The transition across r²SCAN+rVV10's least direct gap, at the zone-boundary point k = (0.5, 0, 0), is forbidden or nearly so: its Kane energy 2|p|²/m is under 0.01 eV. No transition at that point up to 3.0 eV higher has a mean Kane energy of 1 eV.", "Direct absorption that is under 1 per μm, but can still matter in a thick piece, begins at the least direct gap of 3.82 eV.", "Some polarisation reaches 1 per μm at 5.02 eV, and at 5.20 eV all of them do, a spread of 0.18 eV. The first polarisation lies along b and the last at 12° from a, 90° apart.", "Up to 11 eV, the mean ε₂, smoothed by 0.1 eV, has peaks of 1.1 at 5.4 eV, 0.50 at 7.2 eV and 3.5 at 8.8 eV.", "The shift exceeds the gap that it corrects, so the strength of the absorption near the edge is uncertain. Where that absorption is strong, the index is uncertain too, even at long wavelengths. In a magnet one shift for all transitions is crude, and those within an ion's own shell, which colour many such crystals, are missing. With Np, spin–orbit coupling could lower the edge by anything from almost nothing to about 1.2 eV, and no value from this spectrum is corrected for that. If p, d or f levels of Np form a band edge, spin–orbit coupling mixes them, which can brighten a weak or forbidden transition, though not one that parity forbids, and can shrink the spread between polarisations. r²SCAN+rVV10 misplaces the f levels of Np, so the transitions from or to them are unreliable.", "The remaining notes are on the crystal's structure and ground state.", "The magnetic order is undecided, since the lowest states are too close to rank with confidence. The spins lie 7.3 Å or more apart and hardly couple, so they would be paramagnetic at all but the lowest temperatures."]}, "run_times": {"this_property": ["HSE06 single point with band energies (20 atoms, 12 k-points, bands at 7 k-points, spin-polarised): 7.2 min on 16 vCPUs (AMD EPYC).", "HSE06 single point with band energies (20 atoms, 12 k-points, bands at 7 k-points, spin-polarised): 5.8 min on 32 vCPUs (Intel Xeon).", "PBEsol+U single point, 3 runs (20 atoms, 4 k-points, spin-polarised): 30 s to 1.9 min each on 4 vCPUs (Intel Xeon), summing to 3.8 min.", "PBEsol+U search for the lowest filling of the orbitals (20 atoms, 4 k-points, spin-polarised, light settings): 5.9 min on 4 vCPUs (Intel Xeon).", "r²SCAN+rVV10 single point with independent-particle optics, 2 runs (20 atoms, 72 k-points, spin-polarised): 5.3 min (1 k-point for the optics, 63 empty bands) and 21 min (132 empty bands, k·p interpolation between the k-points) on 16 vCPUs (Intel Xeon).", "Together these used 13 vCPU-hours."]}}